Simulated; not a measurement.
{"formula": "Zr4TiFe5", "space_group": "P4/mmm", "property": "plasma frequency and Fermi velocity", "method": {"name": "r²SCAN", "program": "The DFT code and BoltzTraP2 26.3.1", "known_error": "In our tests on 28 metals, its plasma frequencies missed the measured ones by 13% in the median and were mostly too high, most of all in the magnets Fe and FeSn, at 1.7 and 2.6 times the measured."}, "notes": ["BoltzTraP2 interpolated the bands from 2079 irreducible k-points. The sums over the Fermi surface are at 300 K, without spin–orbit coupling. The plasma frequency is Drude's, unscreened. All electrons are taken to have one mean free path λ, which isn't calculated. Correlations that make electrons heavier are left out.", "These are the figures of the magnetic order that is given, and can change much with that order.", "The remaining notes are on the crystal's structure and ground state.", "r²SCAN puts the magnetic metals Cr, Fe and Co too low in energy beside many of their compounds, so one that has been made can seem unstable, most of all where that element is among its competing phases.", "r²SCAN can give a metal moments that are too large, or that the real one lacks, and can choose the wrong order."], "values": {"plasma_frequency_eV": 5.15, "rms_fermi_velocity_1e5_m_per_s": 4.43, "resistivity_times_mean_free_path_1e-16_ohm_m2": 9.14, "lowest_plasma_frequency_eV": 4.4, "highest_plasma_frequency_eV": 5.49, "resistivity_times_mean_free_path_along_best_axis_1e-16_ohm_m2": 7.95, "resistivity_times_mean_free_path_along_worst_axis_1e-16_ohm_m2": 13.1, "spin_polarisation_of_current_percent": 26}, "structure": {"cell": {"a": 3.188, "c": 15.867}, "sites": [["Zr", "2g", 0, 0, 0.1953], ["Zr", "2g", 0, 0, 0.3982], ["Ti", "1a", 0, 0, 0], ["Fe", "1d", 0.5, 0.5, 0.5], ["Fe", "2h", 0.5, 0.5, 0.089], ["Fe", "2h", 0.5, 0.5, 0.2955]], "relaxed_in": "r²SCAN", "starting_structure": "a calculated one from the Alexandria database"}, "ground_state": {"method": "r²SCAN", "program": "dft", "energy_above_hull_meV_per_atom": 121, "magnetic_order": "ferrimagnetic"}, "notes_on_the_results": {"notes": ["The plasma frequency is 5.49 eV in the ab plane and 4.40 along c, with a root mean square of 5.15.", "The resistivity times λ is 7.95 × 10⁻¹⁶ Ω m² in the ab plane and 13.1 along c, with a harmonic mean of 9.14.", "The mean plasma frequency is 4.10 eV for the majority spin and 3.13 eV for the minority spin, which add in squares. In these sums the two spins have 0.28 and 0.56 states per eV and atom, with root-mean-square velocities of 6.11 and 3.28 × 10⁵ m/s. With one relaxation time, the current's spin polarisation is 26%, in favour of the majority spin."]}, "run_times": {"this_property": ["r²SCAN single point with band energies, 13 runs (10 atoms, 512 k-points, spin-polarised): from 10 s (bands at 63 k-points) to 34 s (bands at 330 k-points) on 16 vCPUs (AMD EPYC), summing to 6.1 min.", "BoltzTraP2, band interpolation and Boltzmann transport, 5 runs (10 atoms, 24 bands): from 12 s (144 irreducible k-points) to 45 s (2,079 irreducible k-points) on 4 vCPUs (Intel Xeon), summing to 1.8 min.", "Together these used 1.7 vCPU-hours."]}}